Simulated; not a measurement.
{"formula": "NiCu6", "space_group": "R-3m", "property": "electric field gradients and quadrupole couplings", "method": {"name": "r²SCAN", "program": "dft", "known_error": "In our tests on 74 crystals, 83 quadrupole couplings of various elements lay typically 10% from the measured ones, and within 25% four times in five, though small ones can be far off."}, "caution": "Some of these results are doubtful; see the notes after them.", "structure": {"cell": {"a": 3.998, "c": 17.146}, "sites": [["Ni", "3a", 0, 0, 0], ["Cu", "6c", 0, 0, 0.1424], ["Cu", "6c", 0, 0, 0.2856], ["Cu", "6c", 0, 0, 0.4274]], "relaxed_in": "r²SCAN", "starting_structure": "a calculated one from the Alexandria database"}, "values": {"sites": null}, "ground_state": {"method": "r²SCAN", "program": "dft", "energy_above_hull_meV_per_atom": 50, "magnetic_order": "none"}, "notes_on_the_results": {"notes": ["The gradients are for atoms at rest. Vzz is the tensor's principal value of largest size, in 10²¹ V/m², and η its asymmetry. C_Q is the size of eQVzz/h, for ⁶³Cu, which has spin 3/2 and Q = −220 mb (Stone, IAEA, INDC(NDS)-0833, 2021). A site's number counts its element's sites in the structure's order. None is given as a value, since a gradient at Cu didn't settle.", "At Cu1, Vzz = −0.22 along c (along its bonds to Cu and Ni) and η = 0, so ⁶³Cu has C_Q = 1.15 MHz and its NQR line at 0.573 MHz. A coarser mesh of k-points changes it by 22%.", "At Cu2, Vzz = +0.42 along c (towards a neighbouring Cu) and η = 0, so ⁶³Cu has C_Q = 2.24 MHz and its NQR line at 1.12 MHz. A coarser mesh of k-points changes it by 9%.", "The gradient at Cu3 didn't settle, since its Vzz of about +0.09 changes by 0.04 on a coarser mesh of k-points.", "By Löwdin's projections, Cu1's d orbitals hold 9.80 electrons, and dxy + dx²−y² − (dxz + dyz)/2 − dz² is +0.01, with z along the axis of Vzz; Cu2's d orbitals hold 9.78 electrons, and dxy + dx²−y² − (dxz + dyz)/2 − dz² is −0.01, with z along the axis of Vzz. These counts move charge from anions to cations, so they compare only between sites with like neighbours, and to about 0.03 electron. A positive imbalance makes Vzz more positive, but uneven p orbitals, which aren't counted, often outweigh it.", "Vzz at other sites: Ni −0.35.", "At another element's site that isn't called unsure, a coarser mesh of k-points may change the gradient by up to a quarter, or by 0.04 × 10²¹ V/m² where it is small."]}, "run_times": {"this_property": ["r²SCAN single point with electric field gradients (7 atoms, 5,324 k-points): 26 s on 16 vCPUs (AMD EPYC).", "r²SCAN single point with electric field gradients (7 atoms, 2,560 k-points): 47 s on 4 vCPUs (AMD EPYC).", "r²SCAN single point (7 atoms, 1,323 k-points): 46 s on 4 vCPUs (Intel Xeon).", "Together these used 13 vCPU-minutes."]}}